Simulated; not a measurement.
{"formula": "Co2Pt7", "space_group": "Fmmm", "property": "magnetic moments under pressure", "method": {"name": "r²SCAN, from cells of slightly less and more volume with the shape and atoms relaxed, at 0 K", "program": "dft", "known_error": "In our tests of r²SCAN on three strongly magnetic metals, the net moment's fall with pressure was within 12% of the measured one in two of them, but three times too small in YFe₂, and in 29 crystals whose d ln m/d ln V was 1 or more, another meta-GGA found no magnetic order in half, and typically differed by a factor of two in the rest."}, "notes": ["The values leave out spin–orbit coupling.", "The remaining notes are on the crystal's structure and ground state.", "r²SCAN can give a metal moments that are too large, or that the real one lacks, and can choose the wrong order."], "caution": "Some of these results are doubtful; see the notes after them.", "structure": {"cell": {"a": 3.855, "b": 11.635, "c": 11.658}, "sites": [["Co", "8h", 0, 0.3316, 0], ["Pt", "4a", 0, 0, 0], ["Pt", "8i", 0, 0, 0.3358], ["Pt", "16m", 0, 0.1696, 0.159]], "relaxed_in": "r²SCAN", "starting_structure": "a guess, made by putting other elements into another crystal's structure, and relaxing or resizing it with learned potentials"}, "values": {"log_moment_slope_with_log_volume": -0.54, "hydrostatic_bulk_modulus_GPa": 237}, "ground_state": {"method": "r²SCAN", "program": "dft", "energy_above_hull_meV_per_atom": 0, "magnetic_order": "ferromagnetic"}, "notes_on_the_results": {"notes": ["With 2% less and more volume (steps of 0.02 in ln V), and the shape and atoms relaxed, in the same magnetic order, the pressure changes by +4.94 and −4.56 GPa, which is a bulk modulus of 237 GPa. Each 1% of volume changes a by 0.32%, b by 0.31% and c by 0.37%.", "The integral of the spin density's size, which is 0.80 μB per atom, changes by +1.26% when squeezed and by −0.90% when stretched, so d ln m/d ln V is −0.54. The net moment changes by +0.076 and −0.060 μB per formula unit.", "Its elastic constants didn't settle whether the structure is mechanically stable, and these results are for it with its symmetry kept."]}, "run_times": {"this_property": ["r²SCAN relaxation in a fixed cell, 6 runs (9 atoms, 648 k-points, spin-polarised): from 22 s (1 step) to 50 s (3 steps) on 16 vCPUs, summing to 3.7 min."]}}